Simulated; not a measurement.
{"formula": "PrAlO3", "space_group": "R-3c", "property": "effective masses", "method": {"name": "r²SCAN without spin–orbit coupling or phonons, as the bare bands' conductivity masses, averaged over each edge's carriers at 300 K", "program": "Our DFT code and BoltzTraP2 26.3.1", "known_error": "We have no test with 4f electrons in the core, and in our tests against HSE06 with spin–orbit coupling, r²SCAN's mean masses were 8% off for the electrons of 12 semiconductors and 13% off for the holes of nine, which were mostly too light."}, "notes": ["A carrier's mass is the harmonic mean over directions.", "The distance to the next band is the least at one k-point, among the states within 0.1 eV of the edge.", "Real 4f levels, which are left out, can lie within the gap, and then take the place of a band edge.", "Coordinates of k are in the reciprocal axes of the conventional cell.", "The remaining notes are on the crystal's structure and ground state.", "Pr is calculated as trivalent, with its 4f electrons held in the core, so their moment and levels are left out. Its PAW file is pslibrary's, regenerated with an added f projector that was set by agreement with VASP.", "Pr's filled 4f level can really lie above the anions' bands, and narrow the gap greatly.", "The gap in r²SCAN is usually too narrow, unless a real 4f level lies inside it."], "values": {"electron_mass_mₑ": 0.71, "electron_masses_by_direction_mₑ": {"in the ab plane": 0.7, "along c": 0.73}, "electron_density_of_states_mass_mₑ": 1.2, "effective_density_of_conduction_states_at_300_K_per_cm3": 3.2e+19, "conduction_bottom_at": "Γ", "distance_to_the_next_conduction_band_eV": 0.0, "hole_mass_mₑ": 1.9, "hole_masses_by_direction_mₑ": {"in the ab plane": 2.0, "along c": 1.9}, "hole_density_of_states_mass_mₑ": 6.8, "effective_density_of_valence_states_at_300_K_per_cm3": 4.4e+20, "valence_top_at": "zone-boundary point k = (0, 0.5, 1)", "distance_to_the_next_valence_band_eV": 0.05}, "structure": {"cell": {"a": 5.353, "c": 12.995}, "sites": [["Pr", "6a", 0, 0, 0.25], ["Al", "6b", 0, 0, 0], ["O", "18e", 0.4585, 0, 0.25]], "relaxed_in": "r²SCAN", "starting_structure": "a calculated one from the Materials Project"}, "ground_state": {"method": "r²SCAN", "program": "our DFT code", "energy_above_hull_meV_per_atom": 0, "magnetic_order_without_4f_moments": "none"}, "notes_on_the_results": {"notes": ["Two bands meet at the conduction bottom."]}, "run_times": {"this_property": ["Our DFT code, r²SCAN single point with band energies, 2 runs (10 atoms, 108 k-points): 8 s (bands at 63 k-points) and 9 s (bands at 65 k-points) on 4 vCPUs (AMD EPYC).", "Our DFT code, r²SCAN single point with band energies, 4 runs (10 atoms, 108 k-points): from 6 s (bands at 257 k-points) to 10 s (bands at 320 k-points) on 16 vCPUs (AMD EPYC), summing to 33 s.", "BoltzTraP2, band interpolation and Boltzmann transport (10 atoms, 8 bands, 639 irreducible k-points): 55 s on 4 vCPUs (AMD EPYC).", "Together these used 14 vCPU-minutes."]}}